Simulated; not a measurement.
{"formula": "MgCr2(PO4)2", "space_group": "P-1", "property": "effective masses", "method": {"name": "r²SCAN+U without spin–orbit coupling or phonons, as the bare bands' conductivity masses, averaged over each edge's carriers at 300 K", "program": "The DFT code and BoltzTraP2 26.3.1"}, "notes": ["A carrier's mass is the harmonic mean over directions.", "The distance to the next band is the least at one k-point, among the states within 0.1 eV of the edge.", "The moments are held in their order, which a real crystal may have lost at 300 K. Another order, even of nearly the same energy, can halve or double a heavy mass.", "Values are capped at 50 mₑ. A heavier mass is only rough, and the interpolation's noise can make it far too light.", "These masses can depend strongly on the U, and with the same U two codes differed by a quarter in one of our tests. Real carriers in such a crystal may hop as small polarons, which are left out.", "The remaining notes are on the crystal's structure and ground state.", "In our tests on oxides, the gap in r²SCAN with a U missed measured ones by 0.5 eV on average, and was about as often too wide as too narrow.", "r²SCAN+U can choose the wrong magnetic order, or give one to a crystal that really has none.", "With a U, an order of the d orbitals can distort a crystal far more than it really does."], "caution": "Some of these results are doubtful; see the notes after them.", "values": {"electron_mass_mₑ": "over 50", "electron_masses_by_direction_mₑ": {"at 9° from a": "over 50", "at 19° from the normal to the ab plane": "over 50", "at 20° from [110]": "over 50"}, "electron_density_of_states_mass_mₑ": 14, "effective_density_of_conduction_states_at_300_K_per_cm3": 1.3e+21, "distance_to_the_next_conduction_band_of_its_spin_eV": 0.09, "hole_mass_mₑ": "over 50", "hole_masses_by_direction_mₑ": {"at 25° from [1−10]": 36, "at 34° from [110]": "over 50", "at 14° from [10−1]": "over 50"}, "hole_density_of_states_mass_mₑ": 15, "effective_density_of_valence_states_at_300_K_per_cm3": 1.4e+21, "distance_to_the_next_valence_band_of_its_spin_eV": 0.0}, "structure": {"cell": {"a": 5.015, "b": 9.02, "c": 13.887, "alpha": 91.07, "beta": 97.38, "gamma": 104.66}, "sites": [["Mg", "2i", 0.163, 0.3273, 0.1209], ["Mg", "2i", 0.2533, 0.8354, 0.6168], ["Cr", "1a", 0, 0, 0], ["Cr", "1g", 0, 0.5, 0.5], ["Cr", "2i", 0.3576, 0.7292, 0.2328], ["Cr", "2i", 0.3662, 0.7339, 0.0289], ["Cr", "2i", 0.3957, 0.2311, 0.5348], ["P", "2i", 0.1333, 0.9284, 0.3886], ["P", "2i", 0.2345, 0.4284, 0.8844], ["P", "2i", 0.377, 0.4267, 0.356], ["P", "2i", 0.4218, 0.9296, 0.8556], ["O", "2i", 0.0641, 0.3845, 0.7872], ["O", "2i", 0.1057, 0.368, 0.4018], ["O", "2i", 0.1565, 0.3203, 0.9675], ["O", "2i", 0.1637, 0.8104, 0.4655], ["O", "2i", 0.1693, 0.0559, 0.6148], ["O", "2i", 0.2102, 0.8842, 0.2924], ["O", "2i", 0.2119, 0.5907, 0.9142], ["O", "2i", 0.2183, 0.8771, 0.935], ["O", "2i", 0.2839, 0.8523, 0.7601], ["O", "2i", 0.3113, 0.1181, 0.1033], ["O", "2i", 0.3366, 0.0876, 0.4191], ["O", "2i", 0.3431, 0.3524, 0.2565], ["O", "2i", 0.3934, 0.6171, 0.5698], ["O", "2i", 0.4498, 0.5702, 0.1228], ["O", "2i", 0.456, 0.6043, 0.3558], ["O", "2i", 0.4774, 0.1064, 0.8606]], "relaxed_in": "r²SCAN+U (U = 1 eV on Cr)", "starting_structure": "a calculated one from the Materials Project"}, "ground_state": {"method": "r²SCAN+U", "program": "dft", "energy_above_hull_meV_per_atom": 81, "magnetic_order": "antiferromagnetic"}, "notes_on_the_results": {"notes": ["Electrons: 200 mₑ at 9° from a, 750 at 19° from the normal to the ab plane and 870 at 20° from [110], with a harmonic mean of 410. Their density-of-states mass, with all bands and valleys, is 13.8 mₑ. At the edge's own wavevector, the next band of its spin lies 0.14 eV higher. Among the states within 0.1 eV of the edge, that vertical distance falls to about 0.09 eV.", "Holes: 36.4 mₑ at 25° from [1−10], 130 at 34° from [110] and 260 at 14° from [10−1], with a harmonic mean of 77. Their density-of-states mass, with all bands and valleys, is 14.7 mₑ. At the edge's own wavevector, the next band of its spin lies 0.04 eV lower. Among the states within 0.1 eV of the edge, that vertical distance falls to zero.", "The gap of these bands, 1.92 eV, is well under HSE06's, 3.78, but HSE06 can overstate the gaps of such compounds, so either may be the nearer.", "The magnetic cell is twice as large as the crystal's primitive cell. That folds the bands, so the next band can be the same one, brought from another wavevector.", "The interpolation failed our checks on a uniform k-mesh of 48 points, so these masses are from one of 140, with any finer points near the band edges.", "The remaining notes are on the crystal's structure and ground state.", "The crystal's relaxation began in space group C2/c with 52 atoms in the primitive cell, and didn't keep that symmetry."], "on_the_method": {"known_error": "We have no test on magnets or on bands as narrow as its electrons' and holes', whose masses depend strongly on the functional and the U, and whose real carriers often hop as small polarons."}}, "run_times": {"this_property": ["r²SCAN+U single point with band energies, 16 runs (104 atoms, 40 k-points, spin-polarised): from 1.8 min (bands at 1 k-point) to 17 min (bands at 160 k-points) on 16 vCPUs, summing to 2.1 h.", "BoltzTraP2, band interpolation and Boltzmann transport, 2 runs (104 atoms, 24 bands): 3 s (46 irreducible k-points) and 8 s (319 irreducible k-points) on 4 vCPUs (AMD EPYC).", "Together these used 34 vCPU-hours."]}}